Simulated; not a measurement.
{"formula": "NaLaEuF6", "space_group": "P3", "property": "relaxed structure and formation energy", "method": {"name": "r²SCAN", "program": "dft", "known_error": "On oxides and halides in our tests, it missed measured formation enthalpies by 0.07 eV per atom and volumes by 1% on average. Its competing phases and elements may have used any of our builds. Put on one zero, their energies agreed within 0.13 meV per atom in nine of ten, but about one magnetic run in fifty ended in another state."}, "notes": ["A learned potential took the relaxation's first steps, and DFT finished it. No distortion of lower symmetry was looked for, except any that an order of spins or orbitals brings, so the crystal may be unstable against one.", "The hull is built from a list of measured and predicted phases of these elements, in the same method. Most of those were relaxed by a learned potential and then loosely by DFT, which in a few left the potential's cell as it was.", "A label such as F1 counts that element's sites, in the structure's order.", "Our list of phases has no other structure of this formula, so none was compared.", "r²SCAN can make the volume of a compound of divalent Eu 5% too small.", "r²SCAN can choose the wrong magnetic order, or give one to a crystal that really has none."], "caution": "Some of these results are doubtful; see the notes after them.", "structure": {"cell": {"a": 6.177, "c": 3.846}, "sites": [["Na", "1a", 0, 0, 0], ["La", "1b", "1/3", "2/3", 0.2826], ["Eu", "1c", "2/3", "1/3", 0.7649], ["F", "3d", 0.094, 0.3908, 0.7809], ["F", "3d", 0.3766, 0.2996, 0.2666]], "relaxed_in": "r²SCAN", "before_relaxation": {"source": "a guess, made by putting other elements into another crystal's structure, and relaxing or resizing it with learned potentials", "space_group": "P3", "cell": {"a": 6.165, "c": 3.827}, "sites": [["Na", "1a", 0, 0, 0], ["La", "1b", "1/3", "2/3", 0.2891], ["Eu", "1c", "2/3", "1/3", 0.7716], ["F", "3d", 0.0955, 0.3907, 0.7884], ["F", "3d", 0.3749, 0.298, 0.2739]]}}, "values": {"formation_energy_eV_per_atom": -4.043, "energy_above_hull_meV_per_atom": 0, "cohesive_energy_eV_per_atom": 5.43, "band_gap_eV": 0.65, "gap_is_direct": true, "least_direct_gap_eV": 0.65, "density_g_per_cm3": 5.59, "volume_Å3_per_atom": 14.12, "magnetic_order": "ferromagnetic", "kind_of_order_is_decided_in_this_method": false, "net_moment_μB_per_formula_unit": 7.0, "dimensions_of_bonding": 3, "is_polar": true, "nearest_neighbours_Å": {"Na–F": 2.34, "La–F": 2.41, "Eu–F": 2.48}, "neighbours": {"Na": "6 F (3 at 2.34 and 3 at 2.36 Å)", "La": "9 F (3 at 2.41, 3 at 2.50 and 3 at 2.51 Å) [LaF₉ tricapped trigonal prism]", "Eu": "9 F (3 at 2.48, 3 at 2.56 and 3 at 2.57 Å) [EuF₉ tricapped trigonal prism]", "F1": "1 Na at 2.34 Å, 1 Eu at 2.48 Å and 2 La at 2.50 and 2.51 Å", "F2": "1 Na at 2.36 Å, 1 La at 2.41 Å and 2 Eu at 2.56 and 2.57 Å"}, "shortest_distances_of_other_pairs_Å": {"Na–Eu": 3.68, "Na–La": 3.73, "Na–Na": 3.85, "La–La": 3.85, "Eu–Eu": 3.85}, "lowest_mixture_of_other_formulas": [{"formula": "LaF3", "space_group": "P-3c1", "share_of_atoms": 0.444, "formation_energy_eV_per_atom": -4.508, "structure_is_from": "the Materials Project"}, {"formula": "EuF2", "space_group": "Fm-3m", "share_of_atoms": 0.333, "formation_energy_eV_per_atom": -4.09, "structure_is_from": "the Materials Project"}, {"formula": "NaF", "space_group": "Fm-3m", "share_of_atoms": 0.222, "formation_energy_eV_per_atom": -2.951, "structure_is_from": "the Materials Project"}], "energy_above_that_mixture_meV_per_atom": -20}, "notes_on_the_results": {"notes": ["The lowest orders that were compared lie within 1 meV per magnetic atom of each other, so in this method the crystal would order only below about 10 K, if at all, unless other pairs of spins couple more strongly.", "Through its 6 F, Na shares edges with 3 La and 3 Eu, and corners with 3 La and 3 Eu. Through its 9 F, La shares faces with 2 La, edges with 3 Na and 6 Eu, and corners with 3 Na. Through its 9 F, Eu shares faces with 2 Eu, edges with 3 Na and 6 La, and corners with 3 Na.", "The formation energy is relative to bcc Na, double hcp La, distorted bcc Eu (antiferromagnetic in r²SCAN) and F₂ molecules.", "The relaxed crystal is itself among the listed phases, one built by analogy with a form of NaCaLaF₆.", "The magnetic order is undecided, since the lowest states are too close to rank with confidence.", "The band gap is direct, at A. Both edges of the gap belong to the majority spin. r²SCAN puts europium's filled 4f states too high, so the real gap may be much wider than r²SCAN's."]}, "run_times": {"relaxation_and_ground_state": ["The learned potential PET-OMat, first guess at the structure, which DFT may not use (9 atoms): 8 s on 4 vCPUs (AMD EPYC).", "r²SCAN single point, 7 runs (spin-polarised): from 15 s (9 atoms, 162 k-points, light settings) to 49 s (9 atoms, 288 k-points) on 4 vCPUs, summing to 3.0 min.", "r²SCAN single point, 7 runs (spin-polarised): from 9 s (18 atoms, 90 k-points, light settings) to 2.2 min (36 atoms, 96 k-points) on 16 vCPUs, summing to 4.5 min.", "r²SCAN relaxation (9 atoms, 162 k-points, spin-polarised, 5 steps): 18 s on 16 vCPUs (Intel Xeon).", "r²SCAN single point with band energies, 2 runs (9 atoms, 384 k-points, spin-polarised): 14 s (bands at 191 k-points) and 16 s (bands at 48 k-points) on 16 vCPUs.", "Together these used 97 vCPU-minutes."]}}